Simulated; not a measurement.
{"formula": "Ba2Nb3WO12", "space_group": "R-3m", "property": "altermagnetism and spin splitting", "method": {"name": "r²SCAN+U (U = 3 eV on W)", "program": "dft", "known_error": "Its classing of a given order agreed with a second analysis for all 137 antiferromagnets in our tests, so it is as sure as the calculated order and structure."}, "notes": ["In the calculated order, spins are opposed in all of the W–W pairs at 7.31 Å and in none at 7.42 Å. The real crystal's pattern can be another.", "The values leave out spin–orbit coupling.", "The remaining notes are on the crystal's structure and ground state.", "The gap in r²SCAN+U may be too narrow, but a U on Mo or W can also open a gap in a crystal that is really a metal.", "The magnetic orders were compared without spin–orbit coupling, which is strong on W, and can change which is lowest.", "r²SCAN+U can choose the wrong magnetic order, or give one to a crystal that really has none.", "A U can give moments to a compound with one d electron that really has none, as it does the metal SrVO₃, and VO₂, whose ions really pair."], "caution": "The crystal's structure or ground state is in some doubt; see the notes after the results.", "values": {"is_altermagnet": false, "largest_spin_moment_within_a_sphere_μB": 0.45}, "structure": {"cell": {"a": 7.42, "c": 17.767}, "sites": [["Ba", "6c", 0, 0, 0.3267], ["Nb", "9d", 0.5, 0, 0.5], ["W", "3a", 0, 0, 0], ["O", "18h", 0.1225, 0.8775, 0.1931], ["O", "18h", 0.1293, 0.8707, 0.9413]], "relaxed_in": "r²SCAN+U (U = 3 eV on W)", "starting_structure": "a calculated one from the Alexandria database"}, "ground_state": {"method": "r²SCAN+U", "program": "dft", "energy_above_hull_meV_per_atom": 120, "magnetic_order": "antiferromagnetic"}, "notes_on_the_results": {"notes": ["It isn't an altermagnet, since a translation takes one spin's atoms to the other's, which makes the two spins' bands the same at every k-point. None of the orders that were searched is one.", "The remaining notes are on the crystal's structure and ground state.", "The spins lie 7.3 Å or more apart and hardly couple, so they would be paramagnetic at all but the lowest temperatures.", "The ground state's band edges weren't searched for again with spin–orbit coupling, so its gap with that may be too wide."]}}